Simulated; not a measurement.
{"what": "Modifying a surface, as before an etch: added HBr, on bare rutile SnO₂(110)", "coverage": "1 HBr molecule in the cell, which is 0.8 per nm², or 1/6 for each (1×1) cell of the unreconstructed face", "series": "The coverage changes, through 1, 2, 3, 4, 6 and 9 in the cell.", "method": "Plane-wave PAW DFT in our DFT code, with a smooth cutoff centred on 570 eV, a Γ-centred 2×2 mesh, a dipole correction, and Gaussian smearing of 0.02 eV, extrapolated to zero. Slabs and gases were relaxed in r²SCAN+rVV10. RPBE, rev-vdW-DF2 and HSE06 are single points on the r²SCAN+rVV10 structures and lattice, and of those only rev-vdW-DF2 has dispersion. The cell keeps the untreated lattice, so a modified layer can be strained. Energies have no zero-point, thermal or spin–orbit terms, and none is a barrier. Each slab's energy had a search for lower electronic states, spin-polarised ones included (a lighter one in HSE06). Each gas is the lowest of a few shapes, in each functional's own lowest spin, which needn't be the measured ground state.", "starting_surface": "Sn₄₈O₉₆, over 128.8 Å². The slab was cut from the bulk crystal, with 4 trilayers, of which the lowest 2 are held. Its back is bare and relaxed. Binding on this face changes with the number of layers. On the bare slab, split water is bound about 0.1 eV (6%) more weakly than with five or six.", "search": "Basin hopping with short anneals, on the learned potentials PET-MAD-XS and PET-MAD-S (1.6), which have no spin, tried 4,035 structures, with the added atoms on the surface, in its bonds and beneath it. The lowest structures with other added elements were also tried here, first on a learned potential. The surface's own atoms could move, but none was added or lost. A structure didn't count if a molecule had come off (but for a hydride that hydrogen bonds hold), if two like added atoms had bonded, if one lay among the held atoms, or if it stood over 6 Å above the starting top. DFT calculated 3 of them and relaxed 3, with PET-MAD-S choosing the optimiser's steps. The lowest in this cell needn't be the real surface's form, nor one that it can reach.", "known_errors": "This surface's values haven't been checked against measurements. On elemental metals, r²SCAN+rVV10 overbound 14 measured adatoms by a mean 12% of their bonds (0.41 eV), and RPBE erred by 5%. Against nine measured enthalpies of reactions among main-group gases, the bare electronic energies were off by a mean 2% (0.16 eV) in r²SCAN+rVV10, 8% in RPBE, 5% in rev-vdW-DF2 and 2% in HSE06. Against four of tungsten's fluorides, which also lack spin–orbit coupling, r²SCAN+rVV10 overbound by a mean 7% (0.9 eV). Removal energies haven't been checked against measurements, and aren't etch rates. They can jump by several eV between coverages, with how well the hole heals. Of about 1,600 whose remaining atoms another calculation also reached, a fifth were over 10% lower with the rest in its lowest known form. RPBE's removal energies can be far below the others'. In one test each on Si, TiN and HfO₂, relaxing the slabs in RPBE at its own volume raised them by 1, 5 and 19% (up to 0.65 eV), which closed under a fifth of that difference. A second search, twice as hard and from another seed, ended over 0.05 eV a cell above or below the first in 3 of 78 plain overlayers, and in 33 of 76 rebuilt layers. Those 33 differed by a median 3% of the mean reaction energy (0.04 eV), and four by over 10%. On the same structures and one k-point, VASP differed from our DFT code by a mean 0.7% in both 173 reaction energies (0.01 eV) and 100 removal energies (0.03 eV).", "lowest_structure_in_r²SCAN+rVV10": "The added atoms lie on the surface, and break none of its back bonds. Still whole: 0 of the 1 HBr.", "reaction_energies_eV (negative is downhill)": [{"reaction": "HBr(g) → HBr(surface, split or whole)", "mean_from_the_starting_surface": {"r²SCAN+rVV10": -2.61, "RPBE": -1.64, "rev-vdW-DF2": -2.26, "HSE06": -2.28}, "methods_on_its_sign": "they agree"}], "the_modified_layer": {"about": "All in r²SCAN+rVV10, as means over each group. For the surface's own atoms, two numbers are the values before and after the modification. Bonds are judged by distance. A back bond joins two of the starting surface's atoms, other than H and terminal groups, and counts as broken once it's 25% longer or another atom has gone into it. ICOHP (more negative for a stronger covalent bond, and not a bond energy) and the bond order ICOBI come from our DFT code's own, still provisional projection, and compare only between bonds of the same elements. Bader's charges are left out where their basins are in doubt. Löwdin's depend on the projection, and show only trends.", "added_atoms": [{"atoms": "1 Br, bonded to 1 Sn", "height_over_those_Å": 2.54, "Bader_charge_e": -0.53, "Löwdin_charge_e": -0.29, "Br–Sn": {"length_Å": 2.548, "ICOHP_eV": -4.7, "ICOBI": 0.7}}, {"atoms": "1 H, bonded to 1 O", "height_over_those_Å": 0.66, "Bader_charge_e": 0.62, "Löwdin_charge_e": 0.4, "H–O": {"length_Å": 0.977, "ICOHP_eV": -9.0, "ICOBI": 0.75}}], "lowest_and_highest_added_atom_over_the_starting_top_Å": [0.67, 1.18], "mean_distance_to_the_nearest_like_added_atom_Å": {"H": 11.71, "Br": 11.71}, "the_surface's_atoms": [{"atoms": "1 O, bonded to 1 H of the added atoms", "rise_Å": 0.0, "Bader_charge_e": [-1.22, -1.27], "change_of_Löwdin_charge_e": 0.09, "back_bonds_an_atom": {"before": 2.0, "kept": 2.0}, "kept_back_bonds": {"to": "Sn", "length_Å": [1.978, 2.111], "ICOHP_eV": [-6.07, -4.14], "ICOBI": [0.688, 0.442]}}, {"atoms": "1 Sn, bonded to 1 Br of the added atoms", "rise_Å": 0.21, "Bader_charge_e": [2.53, 2.46], "change_of_Löwdin_charge_e": -0.18, "back_bonds_an_atom": {"before": 5.0, "kept": 5.0}, "kept_back_bonds": {"to": "O", "length_Å": [2.035, 2.088], "ICOHP_eV": [-5.0, -4.34], "ICOBI": [0.572, 0.468]}}], "broken_back_bonds_in_the_cell": 0}, "levels_eV": {"about": "The edges are the highest filled and lowest empty levels on the mesh, from the vacuum over the top face. The whole slab's are often states of its untreated back, so the upper half's take only levels with a third or more of their weight above about the starting slab's middle, and can jump by 1 eV or more as a level crosses that share. They are a thin slab's, which may be surface states, and aren't the bulk's ionisation energy or electron affinity.", "edges": {"r²SCAN+rVV10": {"before": {"whole_slab": [-7.85, -6.41], "upper_half": [-7.85, -6.41]}, "after": {"whole_slab": [-7.76, -6.34], "upper_half": [-7.76, -6.34]}}, "HSE06": {"before": {"whole_slab": [-8.66, -6.23], "upper_half": [-8.66, -6.23]}, "after": {"whole_slab": [-8.43, -6.15], "upper_half": [-8.43, -6.15]}}}, "rise_of_the_vacuum_level_over_the_held_atoms'_potential": {"r²SCAN+rVV10": -0.04, "RPBE": -0.02, "rev-vdW-DF2": -0.05, "HSE06": -0.06}}, "other_structures": {"others_that_r²SCAN+rVV10_relaxed_to_within_0.01_to_0.2_eV_a_cell": 0, "some_with_other_sites_or_bonds (which needn't be the next lowest)": [{"r²SCAN+rVV10_energy_above_this_one_eV_a_cell": 1.43, "added_atoms": "1 Br bonded to 1 Sn; 1 H bonded to 1 O. Broken bonds of the surface's own: 1."}]}, "structure": {"about": "Relaxed in r²SCAN+rVV10, in Cartesian Å, and without its 102 deepest atoms.", "cell": [[11.709, 0.0, 0.0], [4.018, 10.997, 0.0], [0.0, 0.0, 32.0]], "added": ["Br 12.53 4.41 16.06", "H 2.20 2.44 15.55"], "others": ["O 13.09 9.17 14.90", "O 7.86 5.52 14.90", "O 2.61 1.85 14.88", "O 10.49 7.31 14.87", "O 5.23 3.66 14.86", "O 0.01 0.01 14.86", "Sn 6.57 4.59 13.73", "Sn 14.40 10.07 13.73", "Sn 11.80 8.23 13.71", "Sn 9.18 6.40 13.71", "O 3.92 8.36 13.62", "O 7.75 2.85 13.62", "O 6.54 10.21 13.61", "O 5.11 1.02 13.61", "O 7.95 8.15 13.61", "O 10.58 9.99 13.61", "Sn 3.99 2.80 13.60", "Sn 1.25 0.88 13.60", "O 5.35 6.31 13.60", "O 9.18 0.80 13.59", "Sn 12.40 4.59 13.52", "O 10.33 4.66 13.51", "O 13.04 6.56 13.51", "O 11.80 2.58 13.44", "O 2.79 4.46 13.44", "Sn 5.94 8.25 13.31", "Sn 7.16 0.92 13.31", "Sn 8.57 10.07 13.31", "Sn 3.33 6.41 13.30", "Sn 9.78 2.74 13.30", "O 2.66 1.78 12.31", "O 7.84 5.51 12.27", "O 13.10 9.19 12.27", "O 10.45 7.37 12.27", "O 4.00 10.92 12.23", "O 5.32 3.65 12.23", "O 12.40 4.59 11.42", "O 8.56 10.08 11.33", "O 5.93 8.25 11.32", "O 7.16 0.92 11.32", "O 3.34 6.43 11.32", "O 9.76 2.73 11.32"]}, "run_times": ["r²SCAN+rVV10 relaxation of the starting surface in our DFT code, with other functionals' single points (144 atoms): 1,096 s on 16 vCPUs (AMD EPYC).", "r²SCAN+rVV10 relaxations of a gas in our DFT code, with other functionals' single points (2 atoms): 320 s on 8 vCPUs (AMD EPYC).", "relaxations with the treatment undone, on the learned potential PET-MAD-S (1.6): 28 s on 16 vCPUs (Intel Xeon 6975P-C).", "HSE06 single points in our DFT code, from r²SCAN+rVV10's states (144 atoms): 2,772 s on 32 vCPUs (AMD EPYC 9755).", "basin hopping on the learned potentials PET-MAD-XS and PET-MAD-S (1.6), 2 runs (146 atoms): 1,372 to 2,214 s each on 16 vCPUs (AMD EPYC, Intel Xeon).", "r²SCAN+rVV10 relaxations of a coverage's candidates in our DFT code, with other functionals' single points (146 atoms): 3,932 s on 16 vCPUs (Intel Xeon).", "relaxations with a learned potential, and not DFT (146 atoms): 1 s on one shared H100.", "a look for atoms to remove, on the learned potential PET-MAD-S (1.6): 2 s on 16 vCPUs (Intel Xeon).", "HSE06 single points in our DFT code, from r²SCAN+rVV10's states (146 atoms): 59 s on one H100."]}